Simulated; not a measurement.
{"formula": "(C3H6O)(Br2)", "space_group": "C2/c", "property": "orbital make-up of the electronic states", "method": {"name": "r²SCAN+rVV10, with Löwdin's projections of the states", "program": "our DFT code", "known_error": "In our tests on 61 crystals, our DFT code and VASP agreed within 0.05 eV on a centre and 1 point on a share nine times in ten, but another choice of orbitals often changes a share by 10 to 60% of itself, and typically moves a centre by 0.1 eV, or by 0.3 for an early metal's d and 0.7 for a metal's p."}, "notes": ["Our DFT code projects the states on free atoms' orbitals, made orthogonal by Löwdin's method, and our own script averages over energy, so counts and shares are approximate.", "A shell's centre is the mean energy of the middle 80% of its filled states, over all its element's atoms, and its marks are the means around their 10% and 90% points. Its count includes its share of the bonds, so a formally empty shell has one too.", "What a shell has below the lowest energy that is counted, as in the 2s bands of N, O and F, is left out, so its count can be short.", "Energies are from the valence-band top, and states are counted down to −12 eV. A shell may have gaps between its marks, so its centre is a mean and needn't be a level. Weight in a distant band can pull a mark far out, and the centre too.", "The shares of the highest filled and the lowest empty state are means over any states that are degenerate with them. Those within 0.3 eV can differ, since a flatter band nearby can outweigh that state.", "The rest of the states lies in shells that aren't named, such as most elements' outer s, or in no orbital, as between the atoms.", "These states are calculated without spin–orbit coupling, which would split Br 4p.", "The remaining notes are on the crystal's structure and ground state.", "In a crystal of molecules, the gap in r²SCAN+rVV10 was typically 35 to 45% narrower than by G₀W₀ in our tests."], "values": {"filled_shells": {"C 2p": {"electrons_per_atom": 2.8, "centre_eV": -4.63, "lower_mark_eV": -6.4, "upper_mark_eV": -2.4}, "H 1s": {"electrons_per_atom": 0.6, "centre_eV": -4.4, "lower_mark_eV": -6.9, "upper_mark_eV": -3.1}, "O 2p": {"electrons_per_atom": 4.5, "centre_eV": -3.63, "lower_mark_eV": -6.9, "upper_mark_eV": -0.4}, "Br 4p": {"electrons_per_atom": 5.0, "centre_eV": -1.71, "lower_mark_eV": -4.1, "upper_mark_eV": -0.3}}, "shares_within_0.3_eV_of_the_valence_band_top_percent": {"Br 4p": 69, "O 2p": 21, "C 2p": 8, "H 1s": 1, "the rest": 2}, "shares_within_0.3_eV_of_the_conduction_band_bottom_percent": {"Br 4p": 88, "O 2p": 4, "C 2p": 2, "H 1s": 1, "the rest": 6}, "shares_of_the_highest_filled_state_percent": {"Br 4p": 73, "O 2p": 18, "C 2p": 7, "H 1s": 1, "the rest": 2}, "shares_of_the_lowest_empty_state_percent": {"Br 4p": 89, "O 2p": 1, "C 2p": 1, "H 1s": 1, "the rest": 7}}, "structure": {"cell": {"a": 7.605, "b": 7.216, "c": 11.429, "beta": 101.01}, "sites": [["C", "4e", 0, 0.2234, 0.25], ["C", "8f", 0.1292, 0.33, 0.3398], ["H", "8f", 0.0603, 0.3671, 0.4124], ["H", "8f", 0.1676, 0.4592, 0.3021], ["H", "8f", 0.2467, 0.2474, 0.3762], ["O", "4e", 0, 0.0529, 0.25], ["Br", "8f", 0.1718, 0.1538, 0.9239]], "relaxed_in": "r²SCAN+rVV10", "starting_structure": "a measured one, of the deuterated compound, from the Crystallography Open Database"}, "ground_state": {"method": "r²SCAN+rVV10", "program": "our DFT code", "energy_above_hull_meV_per_atom": 156, "magnetic_order": "none"}, "notes_on_the_results": {"notes": ["The remaining notes are on the crystal's structure and ground state.", "Its volume ends 6% smaller than in the measured structure from which it began. The calculation leaves out thermal and zero-point expansion."]}, "run_times": {"this_property": ["Our DFT code, r²SCAN+rVV10 single point with density of states (24 atoms, 75 k-points, 605-point k-mesh for the density of states): 25 s on 16 vCPUs (Intel Xeon)."]}}